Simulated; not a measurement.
{"material": "amorphous SiO₂/largely crystalline HfO₂ with an oxide layer of 75% Gd and 25% V", "family": "dipole layers between amorphous silica and largely crystalline hafnia", "design": {"dopant": "V", "codopant": "Gd", "share": 75}, "added_cations_1e14_per_cm2": {"Gd": 5.44, "V": 1.81}, "method": "Learned potentials made this structure. NEP89 quenched the two films, and PET-MAD relaxed them, and then, with every mass set to 25 u, melted the middle of the stack at 5000 K, held it at 3200 K for 4.5 ps, cooled it to 1400 K in 9 ps and then to 100 K, and relaxed it. r²SCAN in VASP at 420 eV (PAW, Γ point, dipole correction) then relaxed it for up to 12 steps, towards 0.12 eV/Å. Atoms tagged 0 stayed where the potentials put them, and those tagged 2 moved as one body. A threshold shift is the vacuum step of a blank, which is the same stack with a layer of HfO₂, less this stack's. The learned potential is poor for open 4f shells, so it melted Y in place of Gd, and only the DFT relaxation tells the two apart. There Gd is trivalent, with its 4f electrons held in the core, so their levels are left out of the gap. Our DFT code has no PAW file of Eu, Gd or Yb with 4f in the core, so VASP calculated these cells. The undoped ones are our DFT code's.", "check_against_measurements": "This method missed its check: for six elements, differences between mean shifts were 0.32 V off, where 0.25 was allowed and predicting no change gives 0.44. That supports a large change's direction, and not its size. The other quantities are unchecked. Measured with Gd alone, in other stacks: about −0.35 V from a cap of unknown dose, though +0.11 V without the gate's silicon overlayer (Caraveo-Frescas et al., Applied Physics Letters, 2012). No measured shift was compared for V.", "limits": "There is no silicon channel, gate metal or fixed charge, and the layer was put at the interface by hand. The potentials have no explicit long-range electrostatics. PET-MAD's energies favour large dipoles more than r²SCAN's do, so it probably exaggerates differences between layers. The slab's free faces can set its gap. The melt's height is fixed by an assumed volume for each oxide, which the added thickness mostly repeats.", "note": "This is one small glass. Its step scatters from glass to glass by 0.6 to 1.2 V, depending on the layer, so only the mean of many is a prediction. A state's shares are of its weight inside VASP's PAW spheres, and another division would give other shares.", "zero_of_the_shifts": "The blank only adds HfO₂ to HfO₂, which should shift nothing, yet its vacuum step lies 0.26 ± 0.05 V from that of the stack with no layer, for an unknown cause. So the zero of these shifts is unsure by about that much, and those from the blank were mostly more negative than the measured ones.", "threshold_shift_of_all_cells_V": {"mean": -0.349, "standard_error": 0.066, "cells": 128, "mean_from_the_stack_with_no_layer": -0.084}, "r2SCAN": {"vacuum_step_hafnia_less_silica_eV": -1.66, "slab_gap_eV": 2.308, "highest_filled_state_shares": {"Si": 0.0, "O": 0.9, "Hf": 0.08, "Gd": 0.01, "V": 0.01}, "lowest_empty_state_shares": {"Si": 0.0, "O": 0.17, "Hf": 0.0, "Gd": 0.02, "V": 0.81}, "threshold_shift_V": -0.135, "largest_force_left_eV_per_angstrom": 0.277, "dopants": {"Gd": {"effective_coordination_number": 4.87, "oxygen_bond_angstrom": 2.266, "share_of_its_oxygens_on_Si": 0.2, "share_of_its_oxygens_on_Hf": 0.64}, "V": {"effective_coordination_number": 3.64, "oxygen_bond_angstrom": 1.7, "share_of_its_oxygens_on_Si": 0.29, "share_of_its_oxygens_on_Hf": 0.0}}, "Si_O_Si_bridges": 45, "oxygens_on_one_Si": 6, "O_O_bonds": 0}, "structure_from_the_learned_potentials": {"cell_angstrom": [10.5, 10.5, 29.0], "elements": "Si O O Si O O Si O O O O O O O O O O O Si Si O Si O O O O Si Si O O Si O O Si Si O Si O Si Si O O O O Si Si O O O O O O O Si Si O O O Si Si Si O O Si O O O Si O O O Si O O O O Hf O O O O Hf O O O O Hf O O O O O O Hf O Hf O O Hf O O O O Hf Hf Hf Hf Hf O Hf Hf Hf Hf O Hf Hf Hf O Hf O O O O Hf O Hf O O O O O O O O O O Hf O O Hf O Hf O O O O Gd O O O Gd O O Gd Gd O V O O O O Gd O O V Gd", "tags": "0010011010001101100100001001101110110010011110000110110111001001011101011112112111121122221212222122122211212111212211221112211122121222112221121111111111111111111111", "positions_angstrom": [[9.808, 4.388, 5.811], [6.827, 3.411, 7.604], [9.99, 6.57, 12.181], [0.954, 9.727, 6.258], [6.502, 7.398, 5.262], [4.981, 6.694, 9.656], [3.013, 4.514, 8.978], [2.878, 5.903, 8.166], [8.2, 7.663, 9.606], [0.759, 0.532, 5.272], [5.803, 4.938, 5.814], [9.678, 7.114, 7.266], [5.477, 5.639, 12.022], [4.345, 1.197, 11.419], [9.866, 4.404, 7.425], [3.075, 8.348, 9.072], [9.788, 1.249, 11.835], [4.779, 7.23, 7.099], [6.358, 0.833, 6.246], [9.005, 0.123, 10.975], [8.28, 4.0, 5.416], [10.03, 7.358, 5.703], [0.396, 3.266, 5.318], [7.738, 0.859, 7.145], [6.277, 4.156, 10.083], [0.888, 8.255, 5.577], [6.811, 3.658, 6.008], [0.076, 8.028, 11.882], [2.513, 9.919, 11.283], [4.859, 0.7, 6.962], [10.488, 4.071, 8.88], [3.466, 7.408, 11.549], [7.44, 0.184, 11.284], [3.263, 0.778, 7.396], [5.81, 3.256, 8.849], [3.298, 4.88, 10.565], [3.914, 7.117, 8.442], [10.159, 9.804, 7.28], [4.764, 0.655, 9.875], [6.037, 6.415, 6.457], [4.265, 3.652, 8.423], [10.408, 3.898, 12.086], [5.854, 1.718, 9.343], [1.594, 3.835, 8.768], [4.281, 6.09, 11.028], [0.844, 1.93, 6.123], [7.196, 6.24, 7.616], [6.655, 10.052, 5.265], [10.175, 5.834, 5.136], [3.016, 0.764, 13.564], [10.018, 5.276, 9.875], [2.39, 1.992, 6.686], [1.044, 7.948, 10.596], [2.82, 0.862, 11.95], [7.415, 8.677, 5.659], [1.734, 1.99, 11.518], [10.146, 2.752, 9.796], [3.379, 0.862, 9.008], [9.21, 0.554, 7.792], [8.287, 7.394, 8.034], [0.188, 2.491, 11.315], [6.299, 2.237, 5.401], [8.869, 8.301, 5.015], [2.578, 8.448, 10.62], [10.222, 1.77, 7.322], [8.022, 5.051, 11.737], [9.426, 9.158, 11.624], [6.554, 4.378, 11.672], [7.6, 8.695, 7.302], [9.182, 0.281, 9.385], [2.43, 9.941, 6.926], [9.597, 5.188, 11.453], [9.688, 5.394, 20.369], [6.088, 8.62, 16.24], [6.257, 5.362, 20.314], [6.171, 8.977, 23.974], [6.047, 4.339, 18.457], [6.011, 4.824, 16.594], [2.672, 8.98, 23.976], [2.1, 9.298, 15.731], [9.211, 9.206, 16.299], [7.444, 8.926, 14.867], [9.196, 2.908, 17.168], [4.417, 6.574, 21.971], [2.542, 8.107, 19.953], [8.02, 7.872, 18.164], [4.416, 2.577, 23.548], [9.669, 6.538, 23.933], [0.919, 9.299, 22.162], [2.669, 3.725, 23.985], [1.234, 3.024, 18.812], [6.167, 1.284, 23.918], [6.51, 2.513, 19.244], [2.67, 10.414, 22.442], [0.911, 1.329, 21.963], [6.171, 10.415, 22.446], [4.415, 1.324, 21.962], [0.487, 0.286, 18.139], [9.67, 10.419, 22.448], [9.671, 8.982, 23.98], [9.607, 7.915, 20.135], [4.42, 9.297, 22.157], [7.92, 1.328, 21.966], [4.421, 7.831, 23.552], [0.757, 1.391, 19.806], [7.902, 1.278, 19.867], [0.917, 2.577, 23.553], [2.639, 4.448, 18.323], [6.164, 3.725, 23.975], [0.849, 6.847, 19.814], [7.917, 6.657, 19.86], [9.794, 4.03, 18.642], [7.922, 7.831, 23.553], [4.439, 5.637, 18.48], [6.167, 5.165, 22.452], [2.668, 5.166, 22.458], [4.249, 7.025, 19.884], [3.279, 7.169, 14.5], [0.92, 7.833, 23.558], [9.667, 1.286, 23.923], [6.11, 7.927, 19.837], [2.662, 0.554, 20.074], [4.673, 0.111, 18.242], [9.669, 5.168, 22.459], [7.922, 6.577, 21.97], [9.569, 9.259, 18.568], [9.643, 0.04, 20.307], [6.201, 0.175, 20.37], [7.92, 4.051, 22.165], [7.923, 9.3, 22.16], [2.577, 5.505, 20.236], [2.67, 6.538, 23.929], [9.489, 2.567, 20.004], [2.665, 1.283, 23.913], [0.918, 4.052, 22.17], [6.172, 6.535, 23.923], [6.105, 9.137, 18.171], [7.889, 0.092, 18.206], [4.415, 4.048, 22.16], [7.917, 2.579, 23.552], [9.667, 3.728, 23.985], [4.6, 1.399, 19.725], [4.128, 3.119, 18.84], [0.915, 6.58, 21.975], [0.68, 5.499, 18.224], [7.648, 0.546, 14.716], [4.55, 6.319, 16.285], [4.272, 8.063, 17.973], [8.064, 5.205, 18.378], [0.663, 8.105, 18.105], [6.739, 8.478, 10.996], [2.938, 4.946, 16.517], [5.279, 9.662, 10.0], [2.56, 9.516, 18.117], [6.376, 0.964, 12.983], [0.54, 1.052, 14.956], [2.102, 0.523, 15.125], [8.212, 7.141, 14.793], [2.777, 1.21, 16.407], [6.41, 3.084, 12.567], [6.424, 9.1, 13.143], [9.367, 6.921, 16.47], [0.987, 8.437, 13.178], [0.81, 6.788, 15.408], [1.794, 7.857, 14.657], [9.202, 0.999, 16.208]]}, "structure_after_r2SCAN": {"cell_angstrom": [10.5, 10.5, 29.0], "elements": "Si O O Si O O Si O O O O O O O O O O O Si Si O Si O O O O Si Si O O Si O O Si Si O Si O Si Si O O O O Si Si O O O O O O O Si Si O O O Si Si Si O O Si O O O Si O O O Si O O O O Hf O O O O Hf O O O O Hf O O O O O O Hf O Hf O O Hf O O O O Hf Hf Hf Hf Hf O Hf Hf Hf Hf O Hf Hf Hf O Hf O O O O Hf O Hf O O O O O O O O O O Hf O O Hf O Hf O O O O Gd O O O Gd O O Gd Gd O V O O O O Gd O O V Gd", "tags": "0010011010001101100100001001101110110010011110000110110111001001011101011112112111121122221212222122122211212111212211221112211122121222112221121111111111111111111111", "positions_angstrom": [[9.808, 4.388, 5.811], [6.827, 3.411, 7.604], [9.954, 6.613, 12.166], [0.954, 9.727, 6.258], [6.502, 7.398, 5.262], [4.95, 6.714, 9.679], [2.998, 4.502, 8.967], [2.878, 5.903, 8.166], [8.21, 7.638, 9.605], [0.759, 0.532, 5.272], [5.803, 4.938, 5.814], [9.678, 7.114, 7.266], [5.408, 5.653, 12.018], [4.233, 1.223, 11.389], [9.866, 4.404, 7.425], [3.043, 8.343, 9.042], [9.674, 1.279, 11.812], [4.779, 7.23, 7.099], [6.358, 0.833, 6.246], [8.868, 0.163, 10.962], [8.28, 4.0, 5.416], [10.03, 7.358, 5.703], [0.396, 3.266, 5.318], [7.738, 0.859, 7.145], [6.264, 4.179, 10.078], [0.888, 8.255, 5.577], [6.811, 3.658, 6.008], [-0.054, 8.086, 11.776], [2.44, 9.927, 11.22], [4.859, 0.7, 6.962], [10.47, 4.092, 8.881], [3.34, 7.396, 11.511], [7.315, 0.212, 11.308], [3.263, 0.778, 7.396], [5.808, 3.265, 8.851], [3.267, 4.869, 10.555], [3.914, 7.117, 8.442], [10.159, 9.804, 7.28], [4.718, 0.674, 9.866], [6.037, 6.415, 6.457], [4.265, 3.652, 8.423], [10.329, 3.918, 12.087], [5.824, 1.732, 9.36], [1.571, 3.832, 8.771], [4.21, 6.1, 11.032], [0.844, 1.93, 6.123], [7.196, 6.24, 7.616], [6.655, 10.052, 5.265], [10.175, 5.834, 5.136], [2.836, 0.798, 13.512], [10.01, 5.299, 9.879], [2.39, 1.992, 6.686], [0.942, 7.995, 10.514], [2.703, 0.87, 11.892], [7.415, 8.677, 5.659], [1.629, 1.999, 11.455], [10.067, 2.784, 9.779], [3.341, 0.89, 9.0], [9.21, 0.554, 7.792], [8.287, 7.394, 8.034], [0.087, 2.513, 11.301], [6.299, 2.237, 5.401], [8.869, 8.301, 5.015], [2.49, 8.453, 10.564], [10.222, 1.77, 7.322], [7.971, 5.113, 11.725], [9.265, 9.172, 11.55], [6.51, 4.418, 11.67], [7.6, 8.695, 7.302], [9.106, 0.3, 9.38], [2.43, 9.941, 6.926], [9.548, 5.224, 11.445], [8.773, 5.158, 20.291], [5.372, 8.549, 16.146], [5.223, 5.171, 20.256], [5.21, 8.753, 23.888], [5.074, 4.018, 18.436], [5.04, 4.373, 16.562], [1.712, 8.756, 23.89], [1.788, 9.489, 15.697], [8.542, 9.051, 16.319], [6.859, 8.804, 14.895], [8.455, 2.742, 16.982], [3.457, 6.35, 21.886], [1.684, 7.791, 19.893], [7.212, 7.54, 18.035], [3.455, 2.352, 23.462], [8.708, 6.314, 23.847], [-0.041, 9.075, 22.077], [1.708, 3.501, 23.899], [0.284, 2.81, 18.788], [5.206, 1.059, 23.833], [5.529, 2.204, 19.196], [1.709, 10.19, 22.356], [-0.049, 1.104, 21.877], [5.211, 10.19, 22.36], [3.454, 1.1, 21.876], [-0.397, 0.078, 18.072], [8.71, 10.194, 22.363], [8.71, 8.758, 23.894], [8.682, 7.67, 20.068], [3.46, 9.073, 22.071], [6.959, 1.103, 21.88], [3.46, 7.606, 23.466], [-0.2, 1.174, 19.747], [6.938, 0.986, 19.806], [-0.044, 2.352, 23.467], [1.69, 4.192, 18.259], [5.203, 3.501, 23.89], [-0.074, 6.596, 19.762], [6.998, 6.4, 19.758], [8.831, 3.802, 18.551], [6.961, 7.606, 23.467], [3.489, 5.336, 18.405], [5.207, 4.941, 22.366], [1.707, 4.942, 22.372], [3.419, 6.729, 19.798], [2.929, 7.24, 14.4], [-0.041, 7.608, 23.472], [8.707, 1.062, 23.837], [5.254, 7.674, 19.722], [1.705, 0.308, 20.008], [3.753, -0.144, 18.185], [8.709, 4.944, 22.373], [6.962, 6.352, 21.885], [8.631, 9.015, 18.504], [8.714, -0.192, 20.23], [5.234, -0.082, 20.316], [6.959, 3.826, 22.08], [6.963, 9.075, 22.074], [1.607, 5.225, 20.145], [1.709, 6.313, 23.843], [8.498, 2.297, 19.845], [1.705, 1.059, 23.828], [-0.042, 3.828, 22.085], [5.212, 6.31, 23.837], [5.218, 8.91, 18.066], [6.928, -0.249, 18.214], [3.454, 3.823, 22.074], [6.957, 2.355, 23.467], [8.706, 3.503, 23.899], [3.654, 1.137, 19.67], [3.146, 2.854, 18.819], [-0.045, 6.355, 21.889], [-0.304, 5.294, 18.118], [7.248, 0.384, 14.727], [3.673, 5.979, 16.218], [3.439, 7.771, 17.879], [7.032, 4.815, 18.442], [-0.211, 7.886, 18.084], [6.651, 8.45, 10.987], [1.938, 4.758, 16.451], [5.217, 9.679, 9.973], [1.693, 9.226, 18.146], [6.131, 0.979, 12.975], [0.2, 1.089, 14.732], [1.806, 0.709, 15.021], [7.679, 7.056, 14.711], [2.324, 1.618, 16.242], [6.363, 3.123, 12.563], [6.091, 9.083, 13.065], [8.975, 6.782, 16.33], [0.81, 8.635, 13.06], [0.437, 7.081, 15.305], [1.516, 8.083, 14.568], [8.899, 0.86, 16.067]]}, "run_times": ["melt and quench of 2 cells with the learned potential PET-MAD, 64 runs (166 atoms): 2,123 to 7,068 s each on 4 vCPUs (AMD EPYC, Intel Xeon).", "r²SCAN relaxation in VASP, 128 runs (166 atoms): 1,186 to 7,533 s each on 16 vCPUs (AMD EPYC, Intel Xeon).", "HSE06 single point in VASP, 4 runs (166 atoms): 1,596 to 2,105 s each on 16 vCPUs (AMD EPYC)."]}